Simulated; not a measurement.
{"subject": "Diffusion of S in place of Co, with one Co vacancy, along the coincidence interface of Si-terminated CoSi2(111) with Ti(0001)", "series": ["Vacancies, alone or with a guest, diffusing along the coincidence interface of Si-terminated CoSi2(111) with Ti(0001), in which the moving element changes", "Diffusion of S in place of Co, with one Co vacancy, along interfaces of CoSi2 (fluorite), in which the liner or cap changes"], "method": "Plane-wave PAW r²SCAN, at a cutoff of 510 eV, with no spin–orbit coupling, zero-point energy, tunnelling or entropy. The periodic cell has 153 sites and one defect, 9.9 Å from its images. Its size is fixed, as are the atoms at its second interface, 15.2 Å away through the CoSi2 and 9.3 Å on the other side. The perfect crystal's cell has 96 sites, and meshes that are about as dense. The perfect crystal's lowest form was also relaxed in r²SCAN in a cell of 324 sites. That changes its lowest energy by -0.11 eV in r²SCAN, and the segregation energies count from there. PBEsol and RPBE take r²SCAN's change. The perfect crystal's barriers are still the smaller cell's. A learned potential proposed the defect's forms and the hops between them, some of several atoms at once, from 4.5 Å into the CoSi2, where heights are negative, to 1.0 Å beyond the interface. The guest wasn't tried on the sites of the Ti or inside that, where it may lie lower. An optimiser of ours then relaxed on r²SCAN's forces the forms that might be lowest, and the forms and saddles of the lowest routes, aiming at 0.03 eV/Å, on 4 k-points and with a Gaussian smearing of 0.25 eV. Those runs had no spin. It passed by those of the host's hops that the potential, corrected by the case's DFT results, put about 0.3 eV or more under their route's top. For some lesser hop it found only a path that stays under the route's top, and no saddle. Hops in which atoms pass from site to site in a ring round the cell, or that take an antisite about half its width from the rest of the defect, were left out. Each relaxed hop was traced from end to end, in steps that move no atom by more than about 1 Å, so a short one may have no points but its ends and its top. No frequencies were calculated. Each energy is a single point on 30 k-points, with a search for lower electronic states, extrapolated from a smearing of 0.15 eV. There the program solves a few k-points and interpolates to the rest, and the search's trials take a coarser mesh. The other methods are such single points on r²SCAN's deciding structures, on 30 k-points, scaled to their own volume of CoSi2: PBEsol (390 eV, lengths × 0.9993) and RPBE (390 eV, lengths × 1.0144). Lengths, charges and moments are r²SCAN's. A route is a chain of hops that carries S on without end, at least partly along the named direction, and its migration barrier is its highest point over that defect's lowest form. A guest and its vacancy or extra atom travel together, within about half the cell's width, so routes on which they part are left out. Of the host's atoms only Co was sent from site to site, so forms and routes with antisites weren't sought, though any that turned up count. They could raise or lower the barrier. Each migration barrier counts from the lowest state in its own cell, so where the interface binds the mover it can have a higher one than the crystal and still carry more.", "known_errors": "In random cases without a gap, a second search, twice as hard and on another potential, changed the easiest direction's value by 0.03 eV on average (2% of the mean value), and by over 0.1 eV in 4 of 32, and the other direction's by 0.02 eV on average (1% of the mean value), and by over 0.1 eV in 3 of 32. In tests, mostly of metals' grain boundaries, a new search in a cell of about twice the area changed the easiest direction's value by 0.15 eV on average (8% of the mean value), and by over 0.1 eV in 7 of 12, and the other direction's by 0.13 eV on average (6% of the mean value), and by over 0.1 eV in 3 of 11. One ordered boundary or interface at 0 K isn't a real one, which is more disordered and has many routes. ", "lab_check": "This sort missed its lab check, of activation energies along wires' interfaces. Differences between liners or caps were off by 0.39 eV, or 128% of their measured size. Real liners and caps are often amorphous, and ours are crystals.", "clean_interface": {"method": "r²SCAN", "surface_cells_of_wire_and_partner": [7, 12], "angle_between_their_shortest_lattice_vectors_deg": 10.9, "wire_strain_percent": 0, "partner_principal_strains_percent": [-2.2, -2.2], "wire_thickness_A": 15.2, "partner_thickness_A": 9.3, "wire_atoms_in_a_full_layer": 21, "wire_atoms_added_at_the_interface": 0, "wires_outer_layers": [{"atoms": 21, "spacing_from_the_partners_first_layer_A": 2.54}], "pairs_across_the_interface": {"Co-Ti": {"shortest_A": 2.64, "within_3.43_A": {"pairs_per_nm2": 22.2, "mean_A": 2.83}}, "Si-Ti": {"shortest_A": 2.46, "within_3.25_A": {"pairs_per_nm2": 37.4, "mean_A": 2.69}}}, "a_layer_of_the_wire": "It has 3 planes, over which its values are means. The outermost plane is 1.81 Å from the partner's first layer.", "work_of_separation_J_m2": 4.07, "work_of_parting_one_layer_within_the_wire_J_m2": 3.36, "partner": "Every layer of it has distorted, by 0.51 to 0.93 Å.", "doubts": ["Some of these results are doubtful; see the notes after them."], "found_by": "learned potentials' searches over translations and the number of the wire's formula units, with the lowest forms relaxed in r²SCAN. The orientation and termination were chosen, and the interface was kept sharp.", "notes_on_the_results": {"doubts": ["It has an electronic state 0.18 eV a cell below the one in which it was relaxed."]}}, "doubts": ["Some of these results are doubtful; see the notes after them."], "in_the_perfect_crystal": [{"defect": "S in place of Co, with one Co vacancy", "searched": {"PET-MAD": {"starts": 104, "forms": 58, "paths": 226}, "r²SCAN": {"forms": 4, "paths": 3, "further_tops_looked_at": 1}}, "forms": [{"form": "A", "S": {"neighbours_A": {"Si": [2.38, 2.38, 2.48, 2.49, 2.49, 2.49, 2.68, 2.69]}, "next_atom_beyond_those_A": 3.6, "Voronoi_volume_A3": 13.7, "from_the_nearest_Co_site_A": 0.21, "Bader_charge_e": -1.47}, "emptiest_Co_site_before_it_was_emptied": {"neighbours_A": {"Si": [2.3, 2.3, 2.3, 2.3, 2.3, 2.3, 2.3, 2.3]}, "next_atom_beyond_those_A": 3.76, "Voronoi_volume_A3": 10.6}, "nearest_atom_to_that_site_now_A": 1.99, "S_to_that_A": 3.97, "over_the_lowest_form_eV": {"r²SCAN": 0.0}}, {"form": "B", "S": {"neighbours_A": {"Co": [2.28, 2.28], "Si": [2.39, 2.4, 2.64, 2.73]}, "next_atom_beyond_those_A": 2.93, "Voronoi_volume_A3": 15.7, "from_the_nearest_Co_site_A": 1.8, "Bader_charge_e": -0.95}, "antisites": ["S on Si, 2.3 Å from the empty site", "Si on Co, 3.8 Å from the empty site"], "element_of_the_empty_site": "Co", "emptiest_Co_site_before_it_was_emptied": {"neighbours_A": {"Si": [2.3, 2.3, 2.3, 2.3, 2.3, 2.3, 2.3, 2.3]}, "next_atom_beyond_those_A": 3.76, "Voronoi_volume_A3": 10.6}, "nearest_atom_to_that_site_now_A": 0.05, "S_to_that_A": 2.73, "host_atoms_well_off_their_sites": 1, "over_the_lowest_form_eV": {"r²SCAN": 0.58}}, {"form": "C", "S": {"neighbours_A": {"Co": [2.18], "Si": [2.39, 2.43, 2.44, 2.47, 2.49, 2.51, 2.65]}, "next_atom_beyond_those_A": 3.65, "Voronoi_volume_A3": 12.7, "from_the_nearest_Co_site_A": 0.07, "Bader_charge_e": -1.42}, "antisites": ["Co on Si, 2.3 Å from the empty site", "Si on Co, 3.8 Å from the empty site"], "element_of_the_empty_site": "Co", "emptiest_Co_site_before_it_was_emptied": {"neighbours_A": {"Si": [2.3, 2.3, 2.3, 2.3, 2.3, 2.3, 2.3, 2.3]}, "next_atom_beyond_those_A": 3.76, "Voronoi_volume_A3": 10.6}, "nearest_atom_to_that_site_now_A": 0.11, "S_to_that_A": 3.72, "host_atoms_well_off_their_sites": 2, "over_the_lowest_form_eV": {"r²SCAN": 2.02}}], "main_hops": [{"hop": 1, "between_forms": ["C", "A"], "atoms_that_move_A": [["Co", 2.1], ["Si", 1.91]], "Co_at_the_top": {"neighbours_A": {"S": [2.27], "Si": [2.29, 2.3, 2.31, 2.38], "Co": [2.66]}, "next_atom_beyond_those_A": 3.21, "Voronoi_volume_A3": 14.5, "Bader_charge_e": -0.18}, "top_over_its_two_ends_eV": {"r²SCAN": [0.37, 2.39]}, "top_over_the_lowest_form_eV": {"r²SCAN": 2.39}}, {"hop": 2, "between_forms": ["B", "C"], "atoms_that_move_A": [["Co", 2.07], ["S", 1.73]], "S_at_the_top": {"neighbours_A": {"Co": [2.27], "Si": [2.37, 2.37, 2.39, 2.56, 2.62, 2.68, 2.83]}, "next_atom_beyond_those_A": 3.34, "Voronoi_volume_A3": 13.7, "Bader_charge_e": -1.32}, "top_over_its_two_ends_eV": {"r²SCAN": [1.8, 0.37]}, "top_over_the_lowest_form_eV": {"r²SCAN": 2.39}}, {"hop": 3, "between_forms": ["C", "C"], "atoms_that_move_A": [["Si", 1.82], ["Si", 1.82]], "Si_at_the_top": {"neighbours_A": {"Co": [2.21], "Si": [2.33, 2.34, 2.49, 2.5, 2.62, 2.75]}, "next_atom_beyond_those_A": 3.04, "Voronoi_volume_A3": 14.1, "Bader_charge_e": -0.12}, "top_over_its_two_ends_eV": {"r²SCAN": [0.39, 0.39]}, "top_over_the_lowest_form_eV": {"r²SCAN": 2.41}}], "lowest_route_in_any_direction": {"hops_in_a_repeat": 10, "repeat_A": 3.76, "highest_hop": 3, "migration_barrier_eV": {"r²SCAN": 2.41, "PBEsol": 2.35, "RPBE": 2.1}}}], "at_the_interface": [{"defect": "S in place of Co, with one Co vacancy", "searched": {"PET-MAD": {"starts": 358, "forms": 124, "paths": 354}, "r²SCAN": {"forms": 24, "paths": 12, "further_tops_looked_at": 22}}, "forms": [{"form": "A", "S": {"height_A": 1.37, "neighbours_A": {"Ti": [2.27, 2.31, 2.45, 2.49, 2.53, 2.55, 2.59, 2.71]}, "next_atom_beyond_those_A": 3.39, "Voronoi_volume_A3": 13.1, "from_the_nearest_Co_site_A": 3.41, "moment_muB": -0.01}, "antisites": ["Si on Co, 3.9 Å from the empty site"], "atoms_between_sites": ["S", "Ti", "Ti", "Ti", "Ti"], "element_of_the_empty_site": "Co", "emptiest_Co_site_before_it_was_emptied": {"height_A": -1.56, "neighbours_A": {"Si": [2.26, 2.27, 2.28, 2.31, 2.34, 2.34, 2.36]}, "next_atom_beyond_those_A": 2.73, "Voronoi_volume_A3": 10.9}, "nearest_atom_to_that_site_now_A": 2.17, "S_to_that_A": 3.7, "host_atoms_well_off_their_sites": 1, "over_the_lowest_form_eV": {"r²SCAN": 0.0}}, {"form": "B", "S": {"height_A": 0.42, "neighbours_A": {"Ti": [2.26, 2.3, 2.3, 2.33, 2.52], "Si": [2.63], "Co": [2.91]}, "next_atom_beyond_those_A": 3.36, "Voronoi_volume_A3": 13.7, "from_the_nearest_Co_site_A": 2.82, "moment_muB": 0.01}, "antisites": ["Si on Co, 3.8 Å from the empty site"], "atoms_between_sites": ["S"], "element_of_the_empty_site": "Co", "emptiest_Co_site_before_it_was_emptied": {"height_A": -1.69, "neighbours_A": {"Si": [2.24, 2.24, 2.24, 2.29, 2.31, 2.31, 2.31], "Ti": [2.64]}, "next_atom_beyond_those_A": 3.71, "Voronoi_volume_A3": 10.7}, "nearest_atom_to_that_site_now_A": 1.9, "S_to_that_A": 4.46, "host_atoms_well_off_their_sites": 1, "over_the_lowest_form_eV": {"r²SCAN": 0.64}}, {"form": "C", "S": {"height_A": 0.53, "neighbours_A": {"Ti": [2.24, 2.3, 2.3, 2.34, 2.44], "Si": [2.62]}, "next_atom_beyond_those_A": 3.09, "Voronoi_volume_A3": 13.6, "from_the_nearest_Co_site_A": 2.83, "moment_muB": -0.0}, "antisites": ["Si on Co, 3.7 Å from the empty site"], "atoms_between_sites": ["S"], "element_of_the_empty_site": "Co", "emptiest_Co_site_before_it_was_emptied": {"height_A": -1.56, "neighbours_A": {"Si": [2.26, 2.27, 2.28, 2.31, 2.34, 2.34, 2.36]}, "next_atom_beyond_those_A": 2.73, "Voronoi_volume_A3": 10.9}, "nearest_atom_to_that_site_now_A": 1.96, "S_to_that_A": 5.72, "host_atoms_well_off_their_sites": 1, "over_the_lowest_form_eV": {"r²SCAN": 0.84}}, {"form": "D", "S": {"height_A": -0.29, "neighbours_A": {"Ti": [2.31, 2.36, 2.4, 2.42], "Co": [2.33], "Si": [2.38]}, "next_atom_beyond_those_A": 3.13, "Voronoi_volume_A3": 14.2, "from_the_nearest_Co_site_A": 2.46, "moment_muB": 0.02}, "antisites": ["S on Si, 2.3 Å from the empty site", "Si on Co, 3.8 Å from the empty site"], "element_of_the_empty_site": "Co", "emptiest_Co_site_before_it_was_emptied": {"height_A": -1.51, "neighbours_A": {"Si": [2.2, 2.3, 2.31, 2.32, 2.36, 2.37, 2.43], "Ti": [2.65, 2.86, 2.91]}, "next_atom_beyond_those_A": 3.69, "Voronoi_volume_A3": 11.0}, "nearest_atom_to_that_site_now_A": 1.94, "S_to_that_A": 2.66, "host_atoms_well_off_their_sites": 1, "over_the_lowest_form_eV": {"r²SCAN": 1.77}}], "main_hops": [{"hop": 1, "between_forms": ["D", "B"], "atoms_that_move_A": [["S", 3.57], ["Si", 1.77], ["Si", 1.74]], "S_at_the_top": {"height_A": 0.32, "neighbours_A": {"Ti": [2.32, 2.33, 2.43, 2.51, 2.57], "Si": [2.4]}, "next_atom_beyond_those_A": 2.91, "Voronoi_volume_A3": 14.4, "moment_muB": 0.02}, "top_over_its_two_ends_eV": {"r²SCAN": [0.95, 2.08]}, "top_over_the_lowest_form_eV": {"r²SCAN": 2.72}}, {"hop": 2, "between_forms": ["C", "B"], "atoms_that_move_A": [["Co", 3.55]], "Co_at_the_top": {"height_A": -0.84, "neighbours_A": {"Si": [2.15, 2.19, 2.2], "Ti": [2.31]}, "next_atom_beyond_those_A": 2.75, "Voronoi_volume_A3": 13.5, "moment_muB": 0.21}, "top_over_its_two_ends_eV": {"r²SCAN": [1.94, 2.14]}, "top_over_the_lowest_form_eV": {"r²SCAN": 2.78}}], "lowest_route_along_[-101]": {"highest_hop": 2, "migration_barrier_eV": {"r²SCAN": 2.78, "PBEsol": 2.6, "RPBE": 2.41}}, "lowest_route_along_[1-21]": {"highest_hop": 2, "migration_barrier_eV": {"r²SCAN": 2.78, "PBEsol": 2.6, "RPBE": 2.41}}}], "result": {"in the perfect crystal": {"migration_barrier_eV": {"r²SCAN": 2.41, "PBEsol": 2.35, "RPBE": 2.1}}, "along [-101]": {"migration_barrier_eV": {"r²SCAN": 2.78, "PBEsol": 2.6, "RPBE": 2.41}}, "along [1-21]": {"migration_barrier_eV": {"r²SCAN": 2.78, "PBEsol": 2.6, "RPBE": 2.41}}, "segregation_energy_eV_negative_if_bound": {"r²SCAN": -2.36, "PBEsol": -2.18, "RPBE": -2.02}, "easiest_top_over_the_lowest_state_in_the_perfect_crystal_eV": {"r²SCAN": 0.43, "PBEsol": 0.42, "RPBE": 0.39}, "easiest_direction_less_the_perfect_crystal_eV": {"r²SCAN": 0.37, "PBEsol": 0.25, "RPBE": 0.3}, "agreement": "The methods agree on the sign. In r²SCAN, PBEsol and RPBE the migration barrier is higher along the interface. They span 0.12 eV, or 32% of the largest.", "with_the_segregation_energy_counted": {"about": "That difference plus the segregation energy is the change in the activation energy of the flux that this defect carries, while it's dilute and in equilibrium with the perfect crystal. A strongly bound one soon fills its sites, and then gains less. Another defect may carry more.", "easiest_direction_less_the_perfect_crystal_eV": {"r²SCAN": -1.99, "PBEsol": -1.93, "RPBE": -1.71}, "agreement": "The methods agree on the sign. In r²SCAN, PBEsol and RPBE that flux has a lower activation energy along the interface. They span 0.28 eV, or 14% of the largest."}, "log10_rates": {"about": "The common logarithm of (kT/h) exp(−E/kT), per second, with that migration barrier as E. The prefactor is assumed, and entropies and correlation are left out, so it may be off by a few powers of ten. It's for a defect that is already there.", "at_100_C": {"easiest direction": {"r²SCAN": -24.7, "PBEsol": -22.2, "RPBE": -19.7, "spread": 5.0}, "perfect crystal": {"r²SCAN": -19.7, "PBEsol": -18.8, "RPBE": -15.5, "spread": 4.2}}, "at_400_C": {"easiest direction": {"r²SCAN": -7.7, "PBEsol": -6.3, "RPBE": -4.9, "spread": 2.8}, "perfect crystal": {"r²SCAN": -4.9, "PBEsol": -4.4, "RPBE": -2.6, "spread": 2.3}}}}, "structures": {"of": "S in place of Co, with one Co vacancy, at the interface, relaxed in r²SCAN", "cell_A": [[9.3964, 3.255, 0.0], [-7.5171, 6.51, 0.0], [0.0, 0.0, 24.5495]], "interface_at_z_A": 12.27, "symbols": "Si Si Si Si Si Si Si Si Si Si Si Si Si Si Ti Ti Ti Ti Ti Ti Ti Ti Ti Ti Ti Ti Co Co Co Co Co Co Co Si Si Si Si Si Si Si Si Si Si Si Si Si Si Si Si Si Si Si Si Si Si Si Si Si Si Si Si Si Si Si Si Si Si Si Si Si Si Si Si Si Si Si Si Si Si Si Si Si Si Si Si Si Si Si Si Ti Ti Ti Ti Ti Ti Ti Ti Ti Ti Ti Ti Ti Ti Ti Ti Ti Ti Ti Ti Ti Ti Ti Ti Ti Ti Ti Ti Ti Ti Ti Ti Ti Ti Ti Ti Co Co Co Co Co Co Co Co Co Co Co Co Co Co Co Co Co Co Co Co Co Co Co Co Co Co S", "lowest_form_A": [[0.0, 0.01, 22.32], [-1.72, 3.3, 22.28], [-3.8, 6.37, 22.28], [1.96, 3.3, 22.22], [-0.1, 6.63, 22.28], [5.57, 3.31, 22.22], [3.75, 6.43, 22.22], [7.54, 4.41, 23.76], [-3.76, 4.34, 23.73], [1.92, 1.04, 23.76], [0.01, 4.34, 23.73], [-1.88, 7.61, 23.73], [3.76, 4.35, 23.66], [1.82, 7.59, 23.76], [1.88, 1.01, 20.95], [-2.58, 3.98, 19.99], [-2.79, 6.77, 19.99], [3.94, 2.81, 20.15], [0.18, 2.94, 20.34], [-0.26, 5.55, 19.99], [-0.75, 8.46, 20.34], [2.34, 4.96, 20.15], [1.81, 7.65, 20.95], [7.6, 4.39, 20.95], [5.0, 5.27, 20.15], [-5.06, 4.9, 20.34], [-0.02, 8.79, 22.92], [5.71, 5.49, 22.81], [-5.71, 5.36, 22.92], [0.1, 2.15, 22.92], [-1.88, 5.43, 22.82], [3.78, 2.09, 22.81], [1.8, 5.47, 22.81], [-5.66, 5.41, 0.68], [0.01, 2.18, 0.69], [-1.89, 5.43, 0.64], [3.75, 2.16, 0.64], [1.85, 5.43, 0.64], [-0.03, 8.71, 0.68], [5.63, 5.44, 0.63], [-0.02, 0.01, 2.21], [-1.9, 3.28, 2.22], [-3.77, 6.51, 2.2], [1.86, 3.26, 2.19], [-0.04, 6.51, 2.21], [5.61, 3.27, 2.19], [3.74, 6.51, 2.18], [-3.79, 4.34, 3.73], [1.83, 1.08, 3.74], [-0.04, 4.36, 3.73], [-1.93, 7.6, 3.72], [3.71, 4.34, 3.69], [1.83, 7.61, 3.74], [7.47, 4.36, 3.74], [-5.69, 5.42, 5.23], [-0.05, 2.17, 5.3], [-1.93, 5.43, 5.28], [3.7, 2.17, 5.26], [1.83, 5.43, 5.22], [-0.06, 8.69, 5.28], [5.59, 5.43, 5.23], [-1.92, 3.27, 6.81], [-3.82, 6.5, 6.75], [1.81, 3.26, 6.78], [-0.07, 6.52, 6.77], [5.55, 3.26, 6.77], [3.7, 6.52, 6.75], [-0.11, 0.0, 6.78], [-3.83, 4.34, 8.31], [1.81, 1.07, 8.32], [-0.08, 4.36, 8.36], [-1.98, 7.6, 8.32], [3.7, 4.35, 8.23], [1.81, 7.62, 8.3], [7.43, 4.36, 8.35], [-0.15, 2.19, 9.87], [-2.01, 5.36, 9.85], [3.54, 2.16, 9.82], [1.84, 5.49, 9.71], [-0.04, 8.69, 9.83], [5.58, 5.45, 9.79], [-5.68, 5.4, 9.71], [-2.11, 3.2, 11.44], [-2.2, 7.58, 11.0], [1.8, 3.76, 11.42], [0.53, 6.17, 11.68], [5.47, 3.58, 11.6], [3.71, 6.42, 11.31], [-0.12, 0.05, 11.41], [-5.48, 5.6, 12.2], [0.07, 2.3, 12.59], [-1.8, 5.56, 12.54], [5.06, 1.89, 13.67], [2.87, 1.88, 12.52], [1.02, 4.71, 13.69], [-0.23, 8.38, 12.41], [3.73, 4.58, 13.25], [2.25, 7.11, 13.4], [-0.01, -0.11, 14.03], [7.02, 4.51, 13.41], [5.5, 6.83, 13.33], [2.19, 0.76, 15.4], [-1.61, 3.89, 15.22], [-2.73, 6.32, 15.66], [3.39, 3.08, 15.54], [0.77, 2.9, 15.47], [-0.12, 6.45, 15.22], [6.84, 2.47, 15.45], [2.76, 5.8, 15.62], [2.07, 8.67, 16.44], [8.19, 4.51, 15.99], [5.42, 4.85, 15.64], [4.38, 7.97, 15.36], [-4.6, 6.08, 17.91], [-1.04, 2.75, 18.04], [-1.67, 5.36, 17.81], [-2.62, 8.35, 17.54], [1.94, 2.13, 18.12], [0.99, 4.84, 17.45], [0.13, 7.54, 17.96], [3.69, 4.35, 17.88], [2.97, 6.98, 18.21], [0.02, 0.02, 19.02], [6.68, 3.83, 18.22], [-3.64, 3.5, 17.47], [1.84, 7.59, 1.45], [7.49, 4.37, 1.45], [-3.77, 4.34, 1.43], [1.88, 1.08, 1.44], [-0.02, 4.35, 1.44], [-1.9, 7.6, 1.43], [3.74, 4.34, 1.36], [3.71, 6.51, 4.46], [-0.06, 0.01, 4.51], [-1.91, 3.27, 4.53], [-3.8, 6.51, 4.49], [1.83, 3.25, 4.49], [-0.06, 6.53, 4.5], [5.58, 3.26, 4.49], [5.58, 5.44, 7.52], [-5.71, 5.44, 7.51], [-0.04, 2.17, 7.64], [-1.94, 5.46, 7.61], [3.68, 2.14, 7.58], [1.8, 5.44, 7.52], [-0.12, 8.68, 7.61], [7.44, 4.31, 10.69], [-0.19, 4.31, 10.74], [-3.87, 4.36, 10.63], [3.7, 4.3, 10.5], [1.85, 7.65, 10.64], [-3.86, 6.27, 13.65]], "top_of_the_easiest_route_A": [[0.0, 0.01, 22.32], [-1.72, 3.3, 22.28], [-3.8, 6.37, 22.28], [1.96, 3.3, 22.22], [-0.1, 6.63, 22.28], [5.57, 3.31, 22.22], [3.75, 6.43, 22.22], [7.54, 4.41, 23.76], [-3.76, 4.34, 23.73], [1.92, 1.04, 23.76], [0.01, 4.34, 23.73], [-1.88, 7.61, 23.73], [3.76, 4.35, 23.66], [1.82, 7.59, 23.76], [1.88, 1.01, 20.95], [-2.58, 3.98, 19.99], [-2.79, 6.77, 19.99], [3.94, 2.81, 20.15], [0.18, 2.94, 20.34], [-0.26, 5.55, 19.99], [-0.75, 8.46, 20.34], [2.34, 4.96, 20.15], [1.81, 7.65, 20.95], [7.6, 4.39, 20.95], [5.0, 5.27, 20.15], [-5.06, 4.9, 20.34], [-0.02, 8.79, 22.92], [5.71, 5.49, 22.81], [-5.71, 5.36, 22.92], [0.1, 2.15, 22.92], [-1.88, 5.43, 22.82], [3.78, 2.09, 22.81], [1.8, 5.47, 22.81], [-5.64, 5.38, 0.68], [0.03, 2.16, 0.68], [-1.88, 5.41, 0.63], [3.77, 2.14, 0.64], [1.88, 5.41, 0.63], [-0.01, 8.68, 0.68], [5.65, 5.42, 0.63], [0.0, -0.03, 2.2], [-1.87, 3.24, 2.2], [-3.75, 6.48, 2.21], [1.89, 3.24, 2.16], [-0.01, 6.48, 2.2], [5.64, 3.23, 2.2], [3.77, 6.48, 2.17], [-3.75, 4.29, 3.72], [1.88, 1.01, 3.73], [0.0, 4.28, 3.71], [-1.89, 7.54, 3.73], [3.78, 4.29, 3.68], [1.88, 7.53, 3.72], [7.53, 4.28, 3.74], [-5.64, 5.35, 5.28], [0.01, 2.1, 5.21], [-1.88, 5.36, 5.26], [3.76, 2.11, 5.24], [1.89, 5.35, 5.17], [0.01, 8.61, 5.28], [5.64, 5.36, 5.26], [-1.88, 3.18, 6.76], [-3.77, 6.43, 6.79], [1.88, 3.16, 6.7], [-0.01, 6.41, 6.76], [5.68, 3.14, 6.78], [3.78, 6.43, 6.72], [0.01, -0.1, 6.78], [-3.73, 4.26, 8.27], [1.84, 1.01, 8.32], [0.01, 4.26, 8.26], [-1.91, 7.5, 8.34], [3.79, 4.23, 8.19], [1.89, 7.44, 8.36], [7.54, 4.23, 8.29], [-0.08, 2.15, 9.69], [-1.71, 5.4, 9.83], [3.68, 2.08, 9.77], [1.99, 5.12, 9.58], [-0.05, 8.55, 9.84], [5.74, 5.3, 9.82], [-5.66, 5.44, 9.83], [-3.65, 4.33, 10.88], [-3.85, 7.08, 11.77], [2.04, 3.26, 11.36], [-0.14, 6.4, 11.5], [5.29, 3.25, 11.18], [4.21, 5.95, 11.6], [-0.0, -0.28, 11.37], [-5.42, 5.25, 12.39], [-0.25, 2.18, 12.15], [-2.14, 5.45, 12.64], [4.78, 2.03, 13.52], [2.07, 1.72, 13.45], [0.67, 4.64, 13.22], [-0.2, 8.66, 12.58], [3.42, 4.4, 13.39], [1.96, 7.08, 13.58], [0.05, 0.01, 14.02], [6.36, 4.59, 12.98], [5.37, 6.78, 13.81], [0.94, 0.82, 16.38], [-2.15, 4.36, 15.62], [-3.63, 6.52, 15.08], [3.03, 2.8, 15.62], [0.38, 3.19, 15.37], [-0.62, 6.51, 15.15], [6.5, 2.57, 15.38], [2.33, 5.62, 15.75], [1.4, 8.31, 16.18], [7.69, 4.85, 15.51], [5.01, 4.75, 15.62], [3.84, 7.99, 15.48], [-4.69, 6.12, 17.91], [-1.14, 2.72, 17.98], [-1.91, 5.55, 17.85], [-2.74, 8.19, 17.41], [1.94, 2.26, 18.27], [0.74, 4.74, 17.6], [0.01, 7.43, 18.01], [3.77, 4.3, 17.91], [2.79, 7.12, 18.22], [-0.02, 0.0, 19.0], [6.6, 3.82, 18.12], [-3.94, 3.4, 17.54], [1.86, 7.56, 1.44], [7.52, 4.34, 1.45], [-3.75, 4.32, 1.42], [1.9, 1.05, 1.44], [0.0, 4.33, 1.42], [-1.88, 7.57, 1.44], [3.77, 4.32, 1.36], [3.78, 6.46, 4.46], [0.0, -0.08, 4.5], [-1.88, 3.2, 4.49], [-3.77, 6.44, 4.51], [1.9, 3.19, 4.43], [-0.0, 6.45, 4.49], [5.66, 3.2, 4.51], [5.65, 5.34, 7.6], [-5.64, 5.3, 7.64], [-0.01, 2.09, 7.48], [-1.89, 5.34, 7.58], [3.75, 2.09, 7.55], [1.91, 5.34, 7.44], [0.03, 8.54, 7.62], [7.5, 4.15, 10.64], [0.16, 4.34, 10.6], [-1.92, 7.55, 10.72], [2.05, 6.21, 11.43], [3.65, 10.83, 10.66], [-1.58, 3.28, 13.65]]}, "notes_on_the_results": {"doubts": ["For S in place of Co, with one Co vacancy, at the interface: the host can rebuild around it into a structure that is 2.56 eV lower in r²SCAN, at the relaxations' settings. That was set aside, so its forms here are only metastable, and a route through rebuilt ones might have a lower top.", "For S in place of Co, with one Co vacancy, at the interface: its lowest form has an atom on another element's site, and might come apart. Such forms weren't sought systematically, so other cells may have one that was missed. In r²SCAN, at the relaxations' settings, it lies 1.39 eV under the lowest relaxed form with none, from which its barriers would be that much lower.", "For S in place of Co, with one Co vacancy, at the interface: its route along [-101] passes a form with an atom on another element's site, and such routes weren't sought systematically.", "For S in place of Co, with one Co vacancy, at the interface: its route along [1-21] passes a form with an atom on another element's site, and such routes weren't sought systematically.", "For S in place of Co, with one Co vacancy, at the interface: in r²SCAN, the cell without the defect is magnetic, which may be an artefact.", "For S in place of Co, with one Co vacancy, at the interface: it probably lies lower just beyond the searched zone, so it may not stay at the interface.", "For S in place of Co, with one Co vacancy, at the interface: the final single point at its lowest form is magnetic, which lowers it by 0.24 eV in r²SCAN, and it wasn't relaxed in that state.", "For S in place of Co, with one Co vacancy, at the interface: the final single point at its highest point along [-101] is magnetic, which lowers it by 0.19 eV in r²SCAN, and it wasn't relaxed in that state.", "For S in place of Co, with one Co vacancy, at the interface: the final single point at its highest point along [1-21] is magnetic, which lowers it by 0.19 eV in r²SCAN, and it wasn't relaxed in that state.", "For S in place of Co, with one Co vacancy, in the perfect crystal: its route in any direction passes a form with an atom on another element's site, and such routes weren't sought systematically.", "At the interface a lone Co vacancy's lowest route passes through antisites in r²SCAN. Those weren't sought systematically beside the guest, so the guest's barrier may be too high, and its values don't compare with that vacancy's."]}, "run_times": ["search for forms and paths on the learned potential PET-MAD, 2 runs (152 atoms): 57 to 13,409 s each on 16 vCPUs (AMD EPYC).", "force constants on the learned potential PET-MAD, from which DFT's optimiser starts, 12 runs (152 atoms): 49 to 448 s each on 8 vCPUs (AMD EPYC, AMD EPYC 9755, Intel Xeon).", "r²SCAN relaxations of forms, paths and saddles in the DFT code, 20 runs (152 atoms): 10 to 619 s each on one H100.", "search for forms and paths on the learned potential PET-MAD, 24 runs (95 to 152 atoms): 4 to 5,917 s each on 8 vCPUs (AMD EPYC, Intel Xeon).", "r²SCAN single point, with a search for lower electronic states, in the DFT code, 8 runs (152 to 324 atoms): 81 to 347 s each on one H100.", "PBEsol stresses of the perfect crystal, for its lattice, in the DFT code (3 atoms): 6 s on 16 vCPUs (AMD EPYC).", "PBEsol single point, with a search for lower electronic states, in the DFT code, 2 runs (152 atoms): 25 to 28 s each on one H100.", "RPBE stresses of the perfect crystal, for its lattice, in the DFT code (3 atoms): 6 s on 16 vCPUs (AMD EPYC).", "RPBE single point, with a search for lower electronic states, in the DFT code, 2 runs (152 atoms): 38 to 47 s each on one H100.", "r²SCAN single point, with a search for lower electronic states, in the DFT code (153 atoms): 238 s on one H200.", "PBEsol single point, with a search for lower electronic states, in the DFT code (153 atoms): 509 s on 16 vCPUs (AMD EPYC).", "RPBE single point, with a search for lower electronic states, in the DFT code (153 atoms): 540 s on 16 vCPUs (AMD EPYC).", "r²SCAN relaxations of forms, paths and saddles in the DFT code, 10 runs (95 atoms): 90 to 1,201 s each on 8 vCPUs (AMD EPYC, Intel Xeon).", "r²SCAN single point, with a search for lower electronic states, in the DFT code, 8 runs (95 to 96 atoms): 340 to 913 s each on 8 vCPUs (AMD EPYC, Intel Xeon).", "PBEsol single point, with a search for lower electronic states, in the DFT code, 4 runs (95 to 96 atoms): 149 to 361 s each on 8 vCPUs (AMD EPYC, Intel Xeon).", "RPBE single point, with a search for lower electronic states, in the DFT code, 4 runs (95 to 96 atoms): 137 to 391 s each on 8 vCPUs (AMD EPYC).", "r²SCAN relaxation (95 atoms): 61 s on 8 vCPUs (AMD EPYC).", "r²SCAN relaxation (323 atoms): 16 s on one H100."]}